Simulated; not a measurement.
{"formula": "YbAgO2", "space_group": "R-3m", "property": "magnetic ground state among collinear orders", "method": {"name": "r²SCAN", "program": "dft", "known_error": "On compounds of Ce, Yb and the actinides in our tests, it told rightly whether a magnet has a net moment or is an antiferromagnet in 29 of 41, and gave moments to 30 of 43 that have no magnetic order."}, "notes": ["The moments are spins alone, and a site's is that within a sphere whose radius is about 0.4 of its atom's shortest bond.", "The values with spin–orbit coupling rest on a further run, with no atom moved and the spins started along c. All the others leave it out.", "r²SCAN binds trivalent Yb too weakly, by about 0.6 eV for each Yb atom beyond its usual error, and divalent YbCl₂ by 0.4, in our tests against measurement. It also puts Yb's filled 4f levels too high, which narrows the gap of a compound of divalent Yb or closes it.", "Beside the open 4f shell of trivalent Ce, Eu or Yb, the gap in r²SCAN usually opens at the 4f levels, and was 4 to 8 times too narrow in our tests on five oxides.", "With spin–orbit coupling a gap in r²SCAN is usually too narrow, so it needn't be nearer the real one than the gap without."], "caution": "Some of these results are doubtful; see the notes after them.", "structure": {"cell": {"a": 3.435, "c": 18.54}, "sites": [["Ag", "3a", 0, 0, 0], ["Yb", "3b", 0, 0, 0.5], ["O", "6c", 0, 0, 0.1111]], "relaxed_in": "r²SCAN", "starting_structure": "a calculated one from the Materials Project"}, "values": {"magnetic_order": "antiferromagnetic", "kind_of_order_is_decided_in_this_method": false, "net_moment_μB_per_formula_unit": 0.0, "site_moments_μB": {"Yb": [0.9, -0.9], "O": [0.04, -0.04]}, "with_spin_orbit": {"sizes_of_spin_moments_μB": {"Yb": 0.83}}, "without_it_on_the_same_k_points": {"sizes_of_spin_moments_μB": {"Yb": 0.9}}, "list_of_orders": [{"order": "the ground state's order (spins opposed in none of the Yb–Yb pairs at 3.43 Å, none at 5.95 Å and all at 6.49 Å)", "energy_meV_per_magnetic_atom": -0.4}, {"order": "parallel spins", "energy_meV_per_magnetic_atom": 0}, {"order": "spins opposed in 1/3 of the Yb–Yb pairs at 3.43 Å, 2/3 at 5.95 Å and 1/6 at 6.49 Å", "energy_meV_per_magnetic_atom": 1.1}, {"order": "spins opposed in 2/3 of the Yb–Yb pairs at 3.43 Å, 1/3 at 5.95 Å and 2/3 at 6.49 Å", "energy_meV_per_magnetic_atom": 2.1}]}, "ground_state": {"method": "r²SCAN", "program": "dft", "energy_above_hull_meV_per_atom": 0}, "notes_on_the_results": {"notes": ["By their coarse meshes of k-points, the list's energies can be several meV off.", "The magnetic order is undecided, since the lowest states are too close to rank with confidence. One of them has a net moment of 1.0 μB per formula unit, and the values are for another. Spins are parallel out to 5.95 Å, and opposed in all of the Yb–Yb pairs at 6.49 Å and in none at 6.87 Å. The spins form alternating (001) layers, 6.2 Å apart.", "This is the lowest state found from eight collinear starts. The list's distances and energies, per Yb, are from rougher runs with fewer k-points, on the structure relaxed from parallel spins. With the full k-points, and relaxed only where that promised a gain, this state lies 0.4 meV per Yb below parallel spins. Relaxing this order promised next to no gain, so its structure is the one to which the parallel start relaxed. The gap depends on the order: in r²SCAN and on the same k-points, another state, with a net moment of 1.0 μB per formula unit, has a gap that is 0.16 eV narrower. In the rougher runs, an opposed order at +2.5 meV per Yb has a gap in r²SCAN that is 0.22 eV wider than parallel spins'. The list leaves out further states, from +2.3 up."]}}